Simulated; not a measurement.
{"formula": "CaBePH", "space_group": "P3m1", "property": "band gap", "method": {"name": "HSE06, without phonons or spin–orbit coupling, but for the values that name the coupling", "program": "dft", "known_error": "In our tests on 150 semiconductors to which it gave 1 to 4 eV, HSE06 missed the measured gap by 0.3 eV on average, and was up to about 1 eV too narrow in ionic ones."}, "values": {"band_gap_eV": 1.81, "gap_type": "indirect", "valence_top_at": "A", "conduction_bottom_at": "M", "least_direct_gap_eV": 3.06, "least_direct_gap_at": "A", "band_gap_with_spin_orbit_eV": 1.81}, "structure": {"cell": {"a": 3.767, "c": 4.408}, "sites": [["Ca", "1a", 0, 0, 0], ["Be", "1b", "1/3", "2/3", 0.44], ["P", "1c", "2/3", "1/3", 0.5408], ["H", "1b", "1/3", "2/3", 0.1067]], "relaxed_in": "r²SCAN", "starting_structure": "a calculated one from the Alexandria database"}, "ground_state": {"method": "r²SCAN", "program": "dft", "energy_above_hull_meV_per_atom": 0, "band_gap_eV": 1.46, "magnetic_order": "none"}, "notes_on_the_results": {"notes": ["Spin–orbit coupling doesn't change the gap in r²SCAN on this structure, and so is taken not to change HSE06's."]}, "run_times": {"this_property": ["HSE06 single point (4 atoms, 288 k-points): 6 s on 16 vCPUs (Intel Xeon).", "r²SCAN+SOC single point with band energies (4 atoms, 180 k-points, with a search for the band edges over many further k-points): 6 s on 4 vCPUs (AMD EPYC).", "Together these used 2.0 vCPU-minutes.", "Of these, the runs added for a study of the band edges with spin–orbit coupling (methods run: r²SCAN+SOC) used 24 vCPU-seconds.", "A calculation may also rest on runs that weren't added for it."]}}